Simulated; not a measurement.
{"material": "amorphous SiO₂/largely crystalline HfO₂ with an oxide layer of Ra", "family": "dipole layers between amorphous silica and largely crystalline hafnia", "design": {"dopant": "Ra", "codopant": null, "share": 50}, "added_cations_1e14_per_cm2": {"Ra": 7.26}, "method": "Learned potentials made this structure. NEP89 quenched the two films, and PET-MAD relaxed them, and then, with every mass set to 25 u, melted the middle of the stack at 5000 K, held it at 3200 K for 4.5 ps, cooled it to 1400 K in 9 ps and then to 100 K, and relaxed it. r²SCAN at 500 eV (PAW, Γ point, dipole correction) then relaxed it for up to 12 steps, towards 0.12 eV/Å. Atoms tagged 0 stayed where the potentials put them, and those tagged 2 moved as one body. The undoped stacks' and crystalline oxides' values were calculated beforehand in the DFT code, with the same PAW files. A threshold shift is the vacuum step of a blank, which is the same stack with a layer of HfO₂, less this stack's.", "check_against_measurements": "This method missed its check: for six elements, differences between mean shifts were 0.32 V off, where 0.25 was allowed and predicting no change gives 0.44. That supports a large change's direction, and not its size. The other quantities are unchecked. No measured shift was compared for Ra.", "limits": "There is no silicon channel, gate metal or fixed charge, and the layer was put at the interface by hand. The potentials have no explicit long-range electrostatics. PET-MAD's energies favour large dipoles more than r²SCAN's do, so it probably exaggerates differences between layers. The slab's free faces can set its gap. The melt's height is fixed by an assumed volume for each oxide, which the added thickness mostly repeats.", "note": "This is one small glass. Its step scatters from glass to glass by 0.6 to 1.2 V, depending on the layer, so only the mean of many is a prediction. A state's shares are as the DFT code divides it among the atoms, and another division would give other shares.", "zero_of_the_shifts": "The blank only adds HfO₂ to HfO₂, which should shift nothing, yet its vacuum step lies 0.26 ± 0.05 V from that of the stack with no layer, for an unknown cause. So the zero of these shifts is unsure by about that much, and those from the blank were mostly more negative than the measured ones.", "threshold_shift_of_all_cells_V": {"mean": -1.057, "standard_error": 0.083, "cells": 127, "mean_from_the_stack_with_no_layer": -0.793}, "r2SCAN": {"vacuum_step_hafnia_less_silica_eV": -0.668, "slab_gap_eV": 3.27, "highest_filled_state_shares": {"O": 0.89, "Si": 0.0, "Hf": 0.01, "Ra": 0.1}, "lowest_empty_state_shares": {"O": 0.57, "Si": 0.03, "Hf": 0.13, "Ra": 0.27}, "threshold_shift_V": -0.282, "largest_force_left_eV_per_angstrom": 0.103, "dopants": {"Ra": {"effective_coordination_number": 5.23, "oxygen_bond_angstrom": 2.749, "share_of_its_oxygens_on_Si": 0.41, "share_of_its_oxygens_on_Hf": 0.72}}, "Si_O_Si_bridges": 42, "oxygens_on_one_Si": 11, "O_O_bonds": 0}, "structure_from_the_learned_potentials": {"cell_angstrom": [10.5, 10.5, 30.0], "elements": "O O O O Si O O Si O O O Si O O Si O O Si O O O O O O O O O O Si O Si O Si O O Si O Si O O O O Si O Si O O Si O O Si Si Si O O Si O O O O O Si Si O Si Si O Si Si Si O O O O O O O O O O Hf Hf Hf Hf Hf O Hf O O Hf Hf O O O O O O O O Hf O O O Hf Hf O Hf O O Hf Hf O Hf O O Hf O O O O O O Hf O O Hf Hf Hf O O Hf Hf Hf O Hf O O O O O O O O O O Ra Ra O O O Ra O Ra O O Ra Ra Ra O Ra", "tags": "0100001010110000100011001011011001110111011010101010100011111110001101102121212122212111221212222211221212211112222121111221121121112222111112211111111111111111", "positions_angstrom": [[1.927, 1.31, 7.649], [0.162, 9.35, 11.682], [3.949, 4.829, 5.878], [0.362, 1.265, 5.528], [1.901, 1.433, 6.016], [4.692, 8.739, 5.394], [4.202, 4.051, 12.725], [2.369, 4.428, 6.008], [9.118, 0.823, 11.067], [0.579, 6.617, 7.452], [8.708, 3.602, 10.853], [4.209, 4.669, 11.284], [9.398, 4.539, 7.229], [5.057, 4.369, 8.078], [8.849, 8.543, 6.073], [2.846, 0.21, 5.502], [3.623, 1.122, 18.515], [0.757, 1.27, 8.765], [10.086, 7.746, 5.352], [2.122, 8.178, 5.873], [7.671, 0.805, 15.354], [9.295, 5.919, 12.089], [7.41, 8.107, 5.44], [7.438, 3.297, 8.454], [4.996, 2.264, 9.359], [5.612, 6.641, 6.687], [4.704, 7.909, 9.512], [8.3, 2.173, 13.103], [5.364, 5.053, 6.648], [6.116, 9.176, 14.546], [1.396, 3.786, 10.593], [6.166, 9.104, 7.512], [8.04, 3.655, 6.977], [2.937, 4.185, 10.317], [0.262, 4.892, 9.696], [9.145, 7.788, 9.192], [9.86, 1.13, 7.961], [7.166, 2.025, 14.283], [4.284, 0.918, 11.695], [0.918, 2.448, 9.825], [2.357, 2.89, 5.454], [8.448, 8.869, 10.194], [9.27, 5.154, 10.709], [6.804, 4.389, 6.166], [8.249, 2.138, 11.48], [1.598, 4.3, 7.463], [2.463, 8.427, 10.878], [5.981, 8.136, 6.204], [6.743, 1.745, 11.063], [1.528, 5.65, 5.253], [5.317, 1.175, 10.498], [9.491, 1.085, 6.374], [5.922, 3.573, 9.142], [8.904, 10.156, 5.922], [3.611, 9.394, 7.7], [0.962, 7.053, 5.934], [7.142, 3.438, 15.007], [0.232, 7.873, 9.586], [8.663, 6.226, 9.56], [1.114, 10.377, 9.526], [5.698, 4.462, 10.52], [9.038, 9.729, 11.492], [3.985, 7.834, 10.955], [8.875, 8.168, 7.648], [4.966, 9.235, 8.591], [0.256, 5.11, 7.967], [3.995, 6.296, 11.423], [6.883, 9.89, 15.781], [3.306, 9.262, 6.1], [1.064, 9.025, 10.352], [5.453, 10.318, 9.652], [8.444, 2.309, 6.154], [2.613, 6.599, 24.685], [1.034, 4.087, 19.296], [2.609, 1.35, 24.688], [0.957, 3.865, 12.096], [6.11, 9.039, 24.744], [10.005, 5.048, 21.109], [4.358, 1.389, 22.734], [5.701, 1.458, 13.934], [9.611, 5.228, 23.214], [4.361, 2.642, 24.318], [0.862, 7.891, 24.315], [0.97, 6.192, 20.19], [7.86, 7.892, 24.315], [5.986, 5.067, 21.161], [0.86, 9.541, 20.403], [9.135, 2.602, 20.57], [7.86, 1.392, 22.733], [0.861, 2.641, 24.316], [0.545, 2.967, 20.882], [2.611, 9.04, 24.747], [3.884, 3.918, 18.35], [0.862, 4.113, 22.927], [0.857, 1.391, 22.732], [2.611, 3.791, 24.745], [9.609, 6.596, 24.686], [7.858, 6.642, 22.731], [4.612, 9.302, 19.351], [2.302, 2.686, 18.405], [6.109, 6.598, 24.685], [9.611, 3.787, 24.739], [2.24, 7.93, 20.306], [2.613, 10.478, 23.219], [9.789, 7.933, 17.238], [6.11, 1.349, 24.688], [6.11, 5.228, 23.214], [8.197, 3.348, 17.743], [0.914, 1.424, 19.606], [8.357, 8.318, 21.052], [4.178, 0.98, 20.45], [7.86, 9.365, 22.928], [6.111, 10.478, 23.218], [9.611, 9.036, 24.739], [6.111, 3.79, 24.742], [7.428, 1.605, 20.639], [4.358, 6.639, 22.728], [3.188, 10.371, 14.38], [9.284, 6.669, 15.755], [2.652, 5.328, 21.117], [7.488, 0.475, 18.981], [4.36, 4.113, 22.928], [4.36, 7.89, 24.316], [6.408, 8.07, 20.591], [0.504, 8.816, 15.962], [7.861, 2.642, 24.316], [6.572, 9.276, 18.675], [4.754, 10.26, 13.342], [4.361, 9.363, 22.929], [7.928, 9.059, 16.703], [4.305, 4.395, 20.295], [4.315, 7.69, 20.623], [9.612, 10.478, 23.216], [0.864, 9.364, 22.929], [2.611, 5.228, 23.215], [7.86, 4.114, 22.926], [8.292, 8.157, 18.988], [4.472, 6.302, 19.362], [3.036, 2.703, 20.628], [9.386, 10.149, 21.093], [0.437, 9.399, 18.523], [9.611, 1.346, 24.688], [0.86, 6.639, 22.731], [10.21, 7.745, 20.767], [5.734, 10.146, 16.934], [9.527, 4.212, 15.798], [7.955, 5.173, 19.458], [0.227, 6.527, 18.331], [1.503, 2.447, 16.616], [5.764, 2.582, 20.099], [6.879, 6.991, 12.962], [6.048, 0.186, 21.17], [2.912, 9.394, 17.026], [4.787, 8.6, 12.127], [8.344, 9.197, 12.804], [9.729, 1.09, 17.541], [5.781, 2.535, 17.188], [2.509, 2.54, 13.853], [2.617, 10.402, 21.133], [0.403, 7.588, 13.77]]}, "structure_after_r2SCAN": {"cell_angstrom": [10.5, 10.5, 30.0], "elements": "O O O O Si O O Si O O O Si O O Si O O Si O O O O O O O O O O Si O Si O Si O O Si O Si O O O O Si O Si O O Si O O Si Si Si O O Si O O O O O Si Si O Si Si O Si Si Si O O O O O O O O O O Hf Hf Hf Hf Hf O Hf O O Hf Hf O O O O O O O O Hf O O O Hf Hf O Hf O O Hf Hf O Hf O O Hf O O O O O O Hf O O Hf Hf Hf O O Hf Hf Hf O Hf O O O O O O O O O O Ra Ra O O O Ra O Ra O O Ra Ra Ra O Ra", "tags": "0100001010110000100011001011011001110111011010101010100011111110001101102121212122212111221212222211221212211112222121111221121121112222111112211111111111111111", "positions_angstrom": [[1.927, 1.31, 7.649], [0.214, 9.461, 11.646], [3.949, 4.829, 5.878], [0.362, 1.265, 5.528], [1.901, 1.433, 6.016], [4.692, 8.739, 5.394], [4.163, 4.102, 12.723], [2.369, 4.428, 6.008], [9.142, 0.935, 11.109], [0.579, 6.617, 7.452], [8.687, 3.694, 10.818], [4.199, 4.7, 11.279], [9.398, 4.539, 7.229], [5.057, 4.369, 8.078], [8.849, 8.543, 6.073], [2.846, 0.21, 5.502], [3.512, 1.588, 18.418], [0.757, 1.27, 8.765], [10.086, 7.746, 5.352], [2.122, 8.178, 5.873], [7.515, 1.19, 15.345], [9.339, 6.007, 12.085], [7.41, 8.107, 5.44], [7.438, 3.297, 8.454], [4.971, 2.256, 9.269], [5.612, 6.641, 6.687], [4.715, 7.925, 9.514], [8.133, 2.336, 13.05], [5.364, 5.053, 6.648], [6.152, 9.434, 14.512], [1.399, 3.799, 10.575], [6.166, 9.104, 7.512], [8.04, 3.655, 6.977], [2.931, 4.218, 10.294], [0.272, 4.925, 9.684], [9.184, 7.851, 9.208], [9.86, 1.13, 7.961], [6.966, 2.325, 14.201], [4.266, 0.955, 11.61], [0.906, 2.493, 9.762], [2.357, 2.89, 5.454], [8.526, 8.991, 10.16], [9.287, 5.229, 10.718], [6.804, 4.389, 6.166], [8.214, 2.234, 11.444], [1.598, 4.3, 7.463], [2.511, 8.467, 10.893], [5.981, 8.136, 6.204], [6.748, 1.785, 10.938], [1.528, 5.65, 5.253], [5.309, 1.2, 10.429], [9.491, 1.085, 6.374], [5.914, 3.565, 9.144], [8.904, 10.156, 5.922], [3.611, 9.394, 7.7], [0.962, 7.053, 5.934], [6.96, 3.782, 14.833], [0.28, 7.92, 9.571], [8.704, 6.294, 9.551], [1.171, 10.4, 9.505], [5.675, 4.432, 10.518], [9.089, 9.828, 11.481], [4.036, 7.855, 10.985], [8.875, 8.168, 7.648], [4.966, 9.235, 8.591], [0.256, 5.11, 7.967], [4.002, 6.316, 11.399], [6.784, 10.252, 15.748], [3.306, 9.262, 6.1], [1.119, 9.06, 10.353], [5.477, 10.33, 9.616], [8.444, 2.309, 6.154], [2.52, 7.089, 24.601], [0.991, 4.563, 19.258], [2.516, 1.84, 24.604], [0.938, 3.836, 12.065], [6.017, 9.529, 24.659], [9.919, 5.516, 21.047], [4.265, 1.879, 22.649], [5.527, 1.652, 13.895], [9.518, 5.718, 23.129], [4.268, 3.132, 24.233], [0.769, 8.381, 24.231], [0.858, 6.65, 20.099], [7.766, 8.382, 24.231], [5.866, 5.592, 21.087], [0.745, 9.995, 20.312], [9.032, 3.063, 20.511], [7.767, 1.882, 22.648], [0.768, 3.131, 24.232], [0.442, 3.426, 20.794], [2.518, 9.53, 24.663], [3.775, 4.374, 18.237], [0.769, 4.603, 22.843], [0.764, 1.88, 22.647], [2.518, 4.28, 24.661], [9.516, 7.086, 24.601], [7.765, 7.131, 22.646], [4.492, 9.754, 19.3], [2.189, 3.147, 18.309], [6.016, 7.088, 24.601], [9.518, 4.277, 24.654], [2.126, 8.392, 20.16], [2.52, 10.968, 23.134], [9.621, 8.293, 17.158], [6.017, 1.839, 24.604], [6.018, 5.718, 23.13], [8.128, 3.711, 17.637], [0.812, 1.9, 19.512], [8.244, 8.762, 20.979], [4.076, 1.447, 20.346], [7.767, 9.854, 22.843], [6.018, 10.968, 23.133], [9.518, 9.526, 24.654], [6.018, 4.28, 24.658], [7.333, 2.068, 20.513], [4.266, 7.129, 22.644], [3.138, 10.362, 14.258], [9.018, 7.062, 15.672], [2.593, 5.834, 21.026], [7.339, 0.901, 18.884], [4.267, 4.602, 22.844], [4.267, 8.38, 24.231], [6.275, 8.576, 20.572], [0.417, 9.095, 15.946], [7.768, 3.132, 24.232], [6.447, 9.686, 18.614], [4.733, 10.345, 13.28], [4.268, 9.852, 22.844], [7.846, 9.495, 16.705], [4.226, 4.854, 20.172], [4.207, 8.115, 20.536], [9.519, 10.968, 23.131], [0.772, 9.854, 22.845], [2.518, 5.717, 23.131], [7.767, 4.604, 22.842], [8.127, 8.502, 18.943], [4.411, 6.777, 19.232], [2.956, 3.173, 20.547], [9.275, 10.61, 21.013], [0.267, 9.801, 18.475], [9.518, 1.836, 24.604], [0.767, 7.129, 22.647], [10.096, 8.2, 20.706], [5.581, 10.461, 16.846], [9.441, 4.55, 15.697], [7.888, 5.558, 19.367], [0.022, 6.887, 18.28], [1.39, 2.89, 16.521], [5.681, 3.082, 20.001], [7.04, 7.083, 13.38], [5.946, 0.692, 21.101], [2.786, 9.813, 17.052], [4.852, 8.618, 12.148], [8.445, 9.277, 12.807], [9.603, 1.427, 17.42], [5.719, 2.908, 17.12], [2.513, 2.58, 13.858], [2.519, 10.882, 21.052], [0.406, 7.873, 13.773]]}, "run_times": ["melt and quench of 2 cells with the learned potential PET-MAD, 64 runs (160 atoms): 1,939 to 7,159 s each on 4 vCPUs (AMD EPYC, Intel Xeon).", "r²SCAN relaxation, 127 runs (160 atoms): 325 to 2,593 s each on 16 vCPUs (AMD EPYC, Intel Xeon).", "HSE06 single point, 4 runs (160 atoms): 514 to 801 s each on 16 vCPUs (AMD EPYC, Intel Xeon)."]}